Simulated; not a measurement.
{"formula": "Cs3KMo2S8", "space_group": "P-3m1", "property": "Bader charges", "method": {"name": "r²SCAN+rVV10, with Bader's analysis of the density", "program": "our DFT code", "known_error": "In our tests on over 100 crystals, our DFT code's and VASP's mean charges of an element differed by 0.01 e in the median, and by about 0.3 e at most, in perchlorates, where our DFT code's match a calculation with all the electrons."}, "notes": ["Sites are numbered by element in the order of the structure's list, and are given only where an element's atoms differ by 0.05 e or more.", "A Bader charge is not an oxidation state: in a salt it's usually smaller, and in an alloy it also counts how the atoms share the space.", "Our own script averages the atoms' charges, and gives any maximum of the density on a bond between two like atoms of a non-metal or metalloid to those atoms.", "The remaining notes are on the crystal's structure and ground state.", "The gap in r²SCAN+rVV10 is typically 20 to 30% too narrow, by our tests."], "values": {"mean_charges_e": {"Cs": 0.85, "K": 0.81, "Mo": 1.66, "S": -0.83}, "charges_of_unlike_sites_e": {"S1": -0.72, "S2": -0.87}, "mean_basin_volumes_Å3": {"Cs": 39.7, "K": 19.5, "Mo": 14.6, "S": 36.8}}, "structure": {"cell": {"a": 7.354, "c": 9.873}, "sites": [["Cs", "1a", 0, 0, 0], ["Cs", "2d", "1/3", "2/3", 0.3591], ["K", "1b", 0, 0, 0.5], ["Mo", "2d", "1/3", "2/3", 0.7877], ["S", "2d", "1/3", "2/3", 1.0061], ["S", "6i", 0.1721, 0.8279, 0.7099]], "relaxed_in": "r²SCAN+rVV10", "starting_structure": "a calculated one from the Alexandria database"}, "ground_state": {"method": "r²SCAN+rVV10", "program": "our DFT code", "energy_above_hull_meV_per_atom": 45, "magnetic_order": "none"}, "run_times": {"this_property": ["Our DFT code, r²SCAN+rVV10 single point with Bader charges (14 atoms, 100 k-points): 29 s on 4 vCPUs (Intel Xeon)."]}}